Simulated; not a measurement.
{"formula": "PbMoO4", "space_group": "I4_1/a", "property": "the gap and the moments in HISS, a hybrid with two range separations", "method": {"name": "a middle-range hybrid, starting from the crystal as relaxed in r²SCAN", "program": "dft", "run_in": "HISS", "in_general": "HISS has exact exchange only at middle range (Lucero et al., 2012). Spin–orbit coupling and zero-point motion are left out. Allowing for those, in our tests it usually beat HSE06 in main-group semiconductors above 1.5 eV (tetrahedral ones mostly within 0.3), copper and silver halides, and wide-gap ionic crystals, though there it stays too narrow. Narrower gaps were too wide, and transition-metal oxides' by up to 3 eV. The DFT code gives the levels and the moments, and our own scripts find the band edges among them.", "caveats": ["Spin–orbit coupling, which is left out, may narrow this gap. In our tests on 186 insulators with lead, pooled over methods from PBE and r²SCAN to hybrids and G₀W₀, it took 0.3 eV off the gap in the median, and up to 1.4.", "The authors of HISS fitted its three parameters partly to the band gaps of a small set of solids, and this crystal may have been among them."]}, "notes": ["The DFT code calculated the crystal as relaxed in r²SCAN, with no atom moved, in HISS, which has exact exchange only at middle range, on PBE: at most 36%, where two electrons are 0.8 Å apart, and none where they meet or are far apart."], "values": {"band_gap_by_HISS_in_eV": 4.2, "excess_of_the_least_direct_gap_over_the_band_gap_by_HISS_in_eV": 0.15}, "structure": {"origin_choice": 2, "cell": {"a": 5.455, "c": 12.067}, "sites": [["Pb", "4a", 0, 0.25, 0.125], ["Mo", "4b", 0, 0.25, 0.625], ["O", "16f", 0.1385, 0.0165, 0.7063]], "relaxed_in": "r²SCAN", "starting_structure": "a measured one from the Crystallography Open Database"}, "notes_on_the_results": {"notes": ["Band gap (HISS): 4.20 eV, indirect, from a point near k = (0.34, 0.4, 0) to a point near k = (0.47, 0.03, 0.08). The least direct gap is 4.35 eV, at a point near k = (0.47, 0.01, 0). Spin–orbit coupling, which is left out, may narrow this gap. In our tests on 186 insulators with lead, pooled over methods from PBE and r²SCAN to hybrids and G₀W₀, it took 0.3 eV off the gap in the median, and up to 1.4. r²SCAN's own gap is 2.99 eV, and its least direct gap is 3.13 eV. Here k is in the reciprocal axes of the conventional cell."]}, "run_times": {"this_calculation": ["HISS single point with band energies (12 atoms, 75 k-points, bands at 6 k-points): 56 s on 16 vCPUs (AMD EPYC)."]}}